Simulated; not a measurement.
{"formula": "Na4PoS", "space_group": "I4_1/amd", "property": "effective masses", "method": {"name": "r²SCAN+rVV10 without spin–orbit coupling or phonons, as the bare bands' conductivity masses, averaged over each edge's carriers at 300 K", "program": "The DFT code and BoltzTraP2 26.3.1"}, "notes": ["A carrier's mass is the harmonic mean over directions.", "The distance to the next band is the least at one k-point, among the states within 0.1 eV of the edge.", "Spin–orbit coupling on its heavy atoms can change the masses markedly.", "The remaining notes are on the crystal's structure and ground state.", "Nearly all the compounds of Po from which the hull is built are copies of like elements' compounds, so a missing competing phase is likelier than usual.", "Without spin–orbit coupling, the gap in r²SCAN+rVV10 of a compound of Pb, Bi or Po can be far wider than the real one, as it is in PbTe and Bi₂Te₃.", "With spin–orbit coupling a gap in r²SCAN+rVV10 is usually too narrow, so it needn't be nearer the real one than the gap without."], "caution": "Some of these results are doubtful; see the notes after them.", "values": {"electron_mass_mₑ": 0.23, "electron_density_of_states_mass_mₑ": 0.23, "effective_density_of_conduction_states_at_300_K_per_cm3": 2.7e+18, "conduction_bottom_at": "Γ", "distance_to_the_next_conduction_band_eV": 1.08, "hole_mass_mₑ": 5.5, "hole_masses_by_direction_mₑ": {"in the ab plane": 7.7, "along c": 3.5}, "hole_density_of_states_mass_mₑ": 10, "effective_density_of_valence_states_at_300_K_per_cm3": 8e+20, "valence_top_at": "Γ", "distance_to_the_next_valence_band_eV": 0.0}, "structure": {"origin_choice": 2, "cell": {"a": 7.004, "c": 13.665}, "sites": [["Na", "16f", 0.2792, 0, 0], ["Po", "4a", 0, 0.75, 0.125], ["S", "4b", 0, 0.25, 0.375]], "relaxed_in": "r²SCAN+rVV10", "starting_structure": "a guess, made by putting other elements into another crystal's structure, with its cell estimated from like compounds, by learned potentials and a fit to DFT's volumes"}, "ground_state": {"method": "r²SCAN+rVV10", "program": "dft", "energy_above_hull_meV_per_atom": 35, "magnetic_order": "none"}, "notes_on_the_results": {"on_the_method": {"known_error": "We have no test on bands as narrow as its holes', whose masses depend strongly on the functional, and whose real carriers often hop as small polarons."}}, "run_times": {"this_property": ["r²SCAN+rVV10 single point with band energies (12 atoms, 32 k-points, bands at 20 k-points): 31 s on 4 vCPUs (Intel Xeon).", "r²SCAN+rVV10 single point with band energies, 5 runs (12 atoms, 32 k-points): from 16 s (bands at 48 k-points) to 64 s (bands at 320 k-points) on 16 vCPUs, summing to 2.4 min.", "BoltzTraP2, band interpolation and Boltzmann transport (12 atoms, 5 bands, 385 irreducible k-points): 10 s on 4 vCPUs (Intel Xeon).", "Together these used 41 vCPU-minutes."]}}